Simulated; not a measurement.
{"formula": "Ag3Al2F9", "space_group": "R-3c", "property": "effective masses", "method": {"name": "r²SCAN without spin–orbit coupling or phonons, as the bare bands' conductivity masses, averaged over each edge's carriers at 300 K", "program": "The DFT code and BoltzTraP2 26.3.1", "known_error": "We have no test on bands as narrow as its holes', whose masses depend strongly on the functional, and whose real carriers often hop as small polarons, while in our tests the electrons' masses of 12 semiconductors were 8% off HSE06's."}, "notes": ["A carrier's mass is the harmonic mean over directions.", "The distance to the next band is the least at one k-point, among the states within 0.1 eV of the edge.", "Values are capped at 50 mₑ. A heavier mass is only rough, and the interpolation's noise can make it far too light.", "Coordinates of k are in the reciprocal axes of the conventional cell.", "The remaining notes are on the crystal's structure and ground state.", "r²SCAN puts Cu's and Ag's filled d levels too high, so such a compound's gap is typically 1 to 2 eV too narrow, and can close."], "caution": "Some of these results are doubtful; see the notes after them.", "values": {"electron_mass_mₑ": 0.51, "electron_masses_by_direction_mₑ": {"in the ab plane": 0.5, "along c": 0.53}, "electron_density_of_states_mass_mₑ": 0.5, "effective_density_of_conduction_states_at_300_K_per_cm3": 8.9e+18, "conduction_bottom_at": "Γ", "distance_to_the_next_conduction_band_eV": 2.77, "hole_mass_mₑ": 18, "hole_masses_by_direction_mₑ": {"in the ab plane": 12, "along c": "over 50"}, "hole_density_of_states_mass_mₑ": 36, "effective_density_of_valence_states_at_300_K_per_cm3": 5.4e+21, "valence_top_at": "near k = (0.47, 0, 0.1)", "distance_to_the_next_valence_band_eV": 0.0}, "structure": {"cell": {"a": 9.382, "c": 13.345}, "sites": [["Ag", "18e", 0.3454, 0, 0.25], ["Al", "12c", 0, 0, 0.1502], ["F", "18e", 0.855, 0, 0.25], ["F", "36f", 0.0056, 0.1676, 0.4091]], "relaxed_in": "r²SCAN", "starting_structure": "a calculated one from the Alexandria database"}, "ground_state": {"method": "r²SCAN", "program": "dft", "energy_above_hull_meV_per_atom": 90, "magnetic_order": "none"}, "notes_on_the_results": {"notes": ["Holes, whose edge lies at a point near k = (0.47, 0, 0.1): 12.2 mₑ in the ab plane and 210 along c, with a harmonic mean of 17.8. Their density-of-states mass, with all bands and valleys, is 35.8 mₑ. At the edge's own wavevector, the next band lies 0.01 eV lower. Among the states within 0.1 eV of the edge, that vertical distance falls to zero.", "HSE06 puts the valence top at zone-boundary point k = (0.5, 0, 0.5), so the holes' masses may differ from these."]}, "run_times": {"this_property": ["r²SCAN single point with band energies, 5 runs (28 atoms, 32 k-points): from 9 s (bands at 26 k-points) to 42 s (bands at 320 k-points) on 16 vCPUs (AMD EPYC), summing to 1.9 min.", "r²SCAN single point with band energies (28 atoms, 32 k-points, bands at 1 k-point): 11 s on 4 vCPUs (AMD EPYC).", "BoltzTraP2, band interpolation and Boltzmann transport (28 atoms, 29 bands, 212 irreducible k-points): 7 s on 4 vCPUs (AMD EPYC).", "Together these used 32 vCPU-minutes."]}}